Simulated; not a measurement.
{"formula": "C7H8O", "space_group": "P2_1", "property": "Bader charges", "method": {"name": "r²SCAN+rVV10, with Bader's analysis of the density", "program": "our DFT code", "known_error": "In our tests on over 100 crystals, our DFT code's and VASP's mean charges of an element differed by 0.01 e in the median, and by about 0.3 e at most, in perchlorates, where our DFT code's match a calculation with all the electrons."}, "notes": ["Sites are numbered by element in the order of the structure's list, and are given only where an element's atoms differ by 0.05 e or more.", "A Bader charge is not an oxidation state: in a salt it's usually smaller, and in an alloy it also counts how the atoms share the space.", "Our own script averages the atoms' charges, and gives any maximum of the density on a bond between two like atoms of a non-metal or metalloid to those atoms.", "The remaining notes are on the crystal's structure and ground state.", "In a crystal of molecules, the gap in r²SCAN+rVV10 was typically 35 to 45% narrower than by G₀W₀ in our tests."], "caution": "The crystal's structure or ground state is in some doubt; see the notes after the results.", "structure": {"cell": {"a": 5.534, "b": 4.714, "c": 10.824, "beta": 90.62}, "sites": [["C", "2a", 0.0553, 0, 0.1773], ["C", "2a", 0.0827, 0.7923, 0.6547], ["C", "2a", 0.0789, 0.0947, 0.2983], ["C", "2a", 0.1334, 0.6005, 0.8966], ["C", "2a", 0.2704, 0.8963, 0.7285], ["C", "2a", 0.2952, 0.7974, 0.8496], ["C", "2a", 0.4446, 0.1156, 0.6818], ["H", "2a", 0.0618, 0.8667, 0.5604], ["H", "2a", 0.1816, 0.8466, 0.1408], ["H", "2a", 0.1532, 0.5223, 0.9904], ["H", "2a", 0.2234, 0.016, 0.3571], ["H", "2a", 0.3997, 0.3221, 0.7217], ["H", "2a", 0.3721, 0.5601, 0.2869], ["H", "2a", 0.4434, 0.8747, 0.9072], ["H", "2a", 0.5088, 0.4718, 0.4868], ["O", "2a", 0.438, 0.1508, 0.5516]], "relaxed_in": "r²SCAN+rVV10", "starting_structure": "a measured one from the Crystallography Open Database"}, "values": {"mean_charges_e": {"C": 0.03, "H": 0.12, "O": -1.2}, "charges_of_unlike_sites_e": {"C1": -0.04, "C2": -0.04, "C3": -0.04, "C4": -0.05, "C5": -0.04, "C6": -0.06, "C7": 0.51, "H1": 0.07, "H2": 0.04, "H3": 0.04, "H4": 0.06, "H5": 0.06, "H6": 0.03, "H7": 0.03, "H8": 0.63}, "mean_basin_volumes_Å3": {"C": 10.8, "H": 6.1, "O": 15.7}}, "ground_state": {"method": "r²SCAN+rVV10", "program": "our DFT code", "energy_above_hull_meV_per_atom": 156, "magnetic_order": "none"}, "notes_on_the_results": {"notes": ["The remaining notes are on the crystal's structure and ground state.", "The crystal's relaxation moved far from the starting structure.", "Its volume ends 8% smaller than in the measured structure from which it began. The calculation leaves out thermal and zero-point expansion."]}, "run_times": {"this_property": ["Our DFT code, r²SCAN+rVV10 single point with Bader charges (32 atoms, 128 k-points): 22 s on 16 vCPUs (AMD EPYC)."]}}